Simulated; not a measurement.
{"formula": "AcScGa2O6", "space_group": "R-3", "property": "band gap", "method": {"name": "HSE06, without phonons or spin–orbit coupling, but for the values that name the coupling", "program": "dft", "known_error": "In our tests on crystals other than halides to which it gave 4 to 6 eV, HSE06 missed 14 measured band gaps by 0.4 eV on average, nearly always too narrow, and 28 edges of absorption by as much, either way."}, "notes": ["HSE06's band edges were sought on its k-mesh, at points where the ground state's bands lie at or near their edges, and where its own levels pointed to a narrower gap. So a place that symmetry doesn't fix is usually taken from those bands, and is only rough.", "The change that spin–orbit coupling makes to the gap is from HSE06 made self-consistent with it.", "Coordinates of k are in the reciprocal axes of the conventional cell."], "structure": {"cell": {"a": 5.229, "c": 17.776}, "sites": [["Sc", "3a", 0, 0, 0], ["Ga", "6c", 0, 0, 0.3189], ["Ac", "3b", 0, 0, 0.5], ["O", "18f", 0.0103, 0.3249, 0.3938]], "relaxed_in": "r²SCAN", "starting_structure": "a calculated one from the Alexandria database"}, "values": {"band_gap_eV": 4.88, "gap_type": "indirect", "valence_top_at": "near k = (0.08, 0.08, 0)", "conduction_bottom_at": "Γ", "least_direct_gap_eV": 4.92, "least_direct_gap_at": "Γ", "band_gap_with_spin_orbit_eV": 4.83, "gap_type_with_spin_orbit": "indirect, but nearly direct", "least_direct_gap_with_spin_orbit_eV": 4.84}, "ground_state": {"method": "r²SCAN", "program": "dft", "energy_above_hull_meV_per_atom": 98, "band_gap_eV": 3.86, "band_gap_with_spin_orbit_eV": 3.82, "magnetic_order": "none"}, "notes_on_the_results": {"notes": ["At their nearest, the two edges' k-points lie 0.20 Å⁻¹ apart."]}, "run_times": {"this_property": ["HSE06 single point with band energies, 2 runs (10 atoms): 13 s (25 k-points, bands at 1 k-point) and 15 s (50 k-points, bands at 3 k-points) on 16 vCPUs (Intel Xeon).", "HSE06+SOC single point with band energies (10 atoms, 25 k-points, bands at 1 k-point): 96 s on 32 vCPUs (Intel Xeon).", "Together these used 59 vCPU-minutes."]}}